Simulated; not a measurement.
{"formula": "C7H11ClN2OS", "space_group": "C2", "property": "electric field gradients and quadrupole couplings", "method": {"name": "r²SCAN+rVV10", "program": "dft", "known_error": "In our tests on 74 crystals, 83 quadrupole couplings of various elements lay typically 10% from the measured ones, and within 25% four times in five, though small ones can be far off."}, "notes": ["The gradients are for atoms at rest. Vzz is the tensor's principal value of largest size. A coupling is the size of eQVzz/h, for the isotope's tabulated quadrupole moment Q (Stone, IAEA, INDC(NDS)-0833, 2021). A site's number counts its element's sites in the structure's order.", "Our tests had no ²H, and no ¹⁴N in a molecule. Where water or a CH₃, NH₃ or NH₄ group turns, a measured coupling is an average, and can be far smaller.", "The remaining notes are on the crystal's structure and ground state.", "In a crystal of molecules, the gap in r²SCAN+rVV10 was typically 35 to 45% narrower than by G₀W₀ in our tests."], "caution": "Some of these results are doubtful; see the notes after them.", "values": {"sites": {"C1": {"Vzz_1e21_V_per_m2": -2.49, "asymmetry": 0.61}, "C2": {"Vzz_1e21_V_per_m2": -2.56, "asymmetry": 0.63}, "C3": {"Vzz_1e21_V_per_m2": 4.07, "asymmetry": 0.12}, "C4": {"Vzz_1e21_V_per_m2": 4.21, "asymmetry": 0.12}, "C5": {"Vzz_1e21_V_per_m2": 0.56, "asymmetry": 0.96}, "C6": {"Vzz_1e21_V_per_m2": 2.74, "asymmetry": 0.3}, "C7": {"Vzz_1e21_V_per_m2": 3.43, "asymmetry": 0.27}, "H1": {"Vzz_1e21_V_per_m2": 2.57, "asymmetry": 0.11, "isotope": "2H", "quadrupole_coupling_size_MHz": 0.177, "highest_NQR_line_MHz": 0.138}, "H2": {"Vzz_1e21_V_per_m2": 2.66, "asymmetry": 0.1, "isotope": "2H", "quadrupole_coupling_size_MHz": 0.183, "highest_NQR_line_MHz": 0.142}, "H3": {"Vzz_1e21_V_per_m2": 2.54, "asymmetry": 0.08, "isotope": "2H", "quadrupole_coupling_size_MHz": 0.176, "highest_NQR_line_MHz": 0.135}, "H4": {"Vzz_1e21_V_per_m2": 2.86, "asymmetry": 0.09, "isotope": "2H", "quadrupole_coupling_size_MHz": 0.198, "highest_NQR_line_MHz": 0.153}, "H5": {"Vzz_1e21_V_per_m2": 2.84, "asymmetry": 0.09, "isotope": "2H", "quadrupole_coupling_size_MHz": 0.196, "highest_NQR_line_MHz": 0.152}, "H6": {"Vzz_1e21_V_per_m2": 2.61, "asymmetry": 0.09, "isotope": "2H", "quadrupole_coupling_size_MHz": 0.18, "highest_NQR_line_MHz": 0.139}, "H7": {"Vzz_1e21_V_per_m2": 2.65, "asymmetry": 0.1, "isotope": "2H", "quadrupole_coupling_size_MHz": 0.183, "highest_NQR_line_MHz": 0.142}, "H8": {"Vzz_1e21_V_per_m2": 3.28, "asymmetry": 0.17, "isotope": "2H", "quadrupole_coupling_size_MHz": 0.226, "highest_NQR_line_MHz": 0.179}, "H9": {"Vzz_1e21_V_per_m2": 2.57, "asymmetry": 0.03, "isotope": "2H", "quadrupole_coupling_size_MHz": 0.178, "highest_NQR_line_MHz": 0.135}, "H10": {"Vzz_1e21_V_per_m2": 2.7, "asymmetry": 0.02, "isotope": "2H", "quadrupole_coupling_size_MHz": 0.187, "highest_NQR_line_MHz": 0.141}, "H11": {"Vzz_1e21_V_per_m2": 2.69, "asymmetry": 0.04, "isotope": "2H", "quadrupole_coupling_size_MHz": 0.186, "highest_NQR_line_MHz": 0.141}, "O": {"Vzz_1e21_V_per_m2": -16.5, "asymmetry": 0.96, "isotope": "17O", "quadrupole_coupling_size_MHz": 10.2, "highest_NQR_line_MHz": 2.72}, "N1": {"Vzz_1e21_V_per_m2": -5.71, "asymmetry": 0.18, "isotope": "14N", "quadrupole_coupling_size_MHz": 2.82, "highest_NQR_line_MHz": 2.24}, "N2": {"Vzz_1e21_V_per_m2": -5.73, "asymmetry": 0.14, "isotope": "14N", "quadrupole_coupling_size_MHz": 2.83, "highest_NQR_line_MHz": 2.22}, "S": {"Vzz_1e21_V_per_m2": -23.6, "asymmetry": 0.83, "isotope": "33S", "quadrupole_coupling_size_MHz": 39.5, "highest_NQR_line_MHz": 21.9}, "Cl": {"Vzz_1e21_V_per_m2": 2.05, "asymmetry": 0.15, "Vzz_axis": "towards a neighbouring H", "isotope": "35Cl", "quadrupole_coupling_size_MHz": 4.05, "highest_NQR_line_MHz": 2.03}}}, "structure": {"cell": {"a": 17.075, "b": 8.317, "c": 6.54, "beta": 95.16}, "sites": [["C", "4c", 0.0306, 0, 0.2391], ["C", "4c", 0.029, 0.163, 0.2381], ["C", "4c", 0.0771, 0.3745, 0.7474], ["C", "4c", 0.0721, 0.7822, 0.7396], ["C", "4c", 0.0922, 0.0766, 0.7294], ["C", "4c", 0.1655, 0.3786, 0.8068], ["C", "4c", 0.2091, 0.2768, 0.6621], ["H", "4c", 0.0205, 0.7051, 0.74], ["H", "4c", 0.046, 0.4406, 0.8594], ["H", "4c", 0.064, 0.4295, 0.5961], ["H", "4c", 0.0776, 0.9146, 0.2282], ["H", "4c", 0.0744, 0.2513, 0.2225], ["H", "4c", 0.1016, 0.7594, 0.601], ["H", "4c", 0.112, 0.7582, 0.8763], ["H", "4c", 0.1681, 0.4089, 0.1005], ["H", "4c", 0.1845, 0.5037, 0.7877], ["H", "4c", 0.193, 0.3109, 0.5028], ["H", "4c", 0.2275, 0.7857, 0.3034], ["O", "4c", 0.185, 0.3242, 0.0088], ["N", "4c", 0.0479, 0.2091, 0.7435], ["N", "4c", 0.0452, 0.948, 0.742], ["S", "4c", 0.1906, 0.0632, 0.6965], ["Cl", "4c", 0.1127, 0.5771, 0.268]], "relaxed_in": "r²SCAN+rVV10", "starting_structure": "a measured one from the Crystallography Open Database"}, "ground_state": {"method": "r²SCAN+rVV10", "program": "dft", "energy_above_hull_meV_per_atom": 208, "magnetic_order": "none"}, "notes_on_the_results": {"notes": ["Among the atoms of Cl, Vzz lies along 2 different directions.", "By Löwdin's projections, Cl's p orbital along the axis of Vzz holds 1.86 electrons, and the two across it 1.93 each on average. These counts move charge from anions to cations, so they compare only between sites with like neighbours, and to about 0.03 electron. In our tests an imbalance of under 0.2 electron followed the gradient poorly.", "Where the asymmetry is near 1, Vzz's sign and axis say little."]}, "run_times": {"this_property": ["r²SCAN+rVV10 single point with electric field gradients (46 atoms, 90 k-points): 41 s on 16 vCPUs (Intel Xeon).", "r²SCAN+rVV10 single point (46 atoms, 90 k-points): 51 s on 16 vCPUs (Intel Xeon).", "Together these used 25 vCPU-minutes."]}}